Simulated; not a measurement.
{"formula": "NbIr6Al5", "space_group": "Immm", "property": "optical response and colour of a metal", "method": {"name": "r²SCAN", "program": "dft", "known_error": "In our tests on 21 metals, its reflectance near 633 nm missed the measured one by 4 percentage points in the median, but by 19 to 28 in copper, TiN and AuAl₂, and in an earlier test by 38 in VN."}, "notes": ["The spectrum is that of independent particles, without local fields or spin–orbit coupling. The free electrons' damping isn't calculated, but taken as 0.1 eV. The transitions between bands are smeared by 0.1 eV, and their lifetimes, which would smooth peaks and dips, are left out.", "A reflectance is a flat surface's at normal incidence, and the colour is that of its mirror reflection in daylight. They and ε are means over polarisations. The film is free-standing and has that mean ε, and the sunlight is AM1.5G. The sphere is far smaller than the wavelength, and a value for a range is a mean over photon energy.", "The lowest plasmon is taken as the first energy at which ε₁ rises through zero with an ε₂ under 2, or under 5 if that zero is sharp."], "structure": {"cell": {"a": 4.128, "b": 6.603, "c": 12.385}, "sites": [["Nb", "2a", 0, 0, 0], ["Ir", "4h", 0, 0.239, 0.5], ["Ir", "8l", 0, 0.2545, 0.1674], ["Al", "2d", 0.5, 0, 0.5], ["Al", "4i", 0, 0, 0.3317], ["Al", "4j", 0.5, 0, 0.1677]], "relaxed_in": "r²SCAN", "starting_structure": "a calculated one from the Alexandria database"}, "values": {"unscreened_plasma_energy_of_free_electrons_eV": 4.6, "least_unscreened_plasma_energy_over_polarisations_eV": 2.29, "polarisation_of_plasmon_and_onset": "along b", "lowest_plasmon_eV": null, "interband_onset_eV": null, "reflectance_percent": {"450 nm": 51, "550 nm": 49, "633 nm": 49, "650 nm": 50}, "permittivity_at_633_nm": {"ε1": 9.0, "ε2": 17}, "interband_ε2": {"0.5 eV": 20, "0.75 eV": 25, "1 eV": 23, "1.25 eV": 19, "1.5 eV": 18, "2 eV": 16, "3 eV": 17, "5 eV": 10}, "colour_CIELAB": {"L*": 76, "a*": 0, "b*": -1, "C*": 1}, "sunlight_absorbed_by_an_opaque_piece_percent": 46, "daylight_through_a_10_nm_film_percent": 24, "width_of_hyperbolic_range_eV": 0.36, "absorption_of_a_small_sphere_in_water_um2_per_um3": {"400 to 700 nm": 12, "700 to 1350 nm": 4.0}, "mean_interband_ε2_from_800_to_2500_nm": 21}, "ground_state": {"method": "r²SCAN", "program": "dft", "energy_above_hull_meV_per_atom": 93, "magnetic_order": "none"}, "notes_on_the_results": {"notes": ["The free electrons' plasma energy is 4.60 eV (2.8 along a, 7.1 along b and 2.3 along c). The plasmon is given for light polarised along b, where the crystal conducts best. That polarisation's ε₁ first rises through zero at 2.52 eV, but with an ε₂ of 13 that is too damped to count as a plasmon. That polarisation has no plasmon up to 24 eV.", "Up to 8 eV, the mean ε₂ of the transitions between bands has a local peak of 20 at 2.6 eV. For light polarised along b, the ε₂ of the transitions between bands is already over 1 at 0.3 eV, the lowest energy that is looked at, so no onset is given.", "At 633 nm, by axis, ε is 15 + 16i along a, −3.5 + 14i along b and 15 + 20i along c. Depending on the polarisation, it reflects 46% along a, 53% along b and 49% along c, a contrast of 8 points by the unrounded values.", "The absorption of a small sphere of it in water has no strong, clear peak between 0.5 and 5 eV, but rises to 46 μm² per μm³ by 5 eV. The sphere's plasmon needs ε₁ near −3.5 and a small ε₂.", "From 0.58 eV to 0.94 eV the crystal is hyperbolic: ε₁ is negative for one polarisation and positive for another, and in both larger in size than ε₂. The loss matters least at 0.68 eV, where ε is 13 + 18i along a, −81 + 54i along b and 22 + 17i along c. Its lower end is set by the positive ε₁, and just beyond it ε is 15 + 16i along c. Its upper end is set by the positive ε₁, and just beyond it ε is 19 + 19i along a."]}, "run_times": {"this_property": ["r²SCAN single point with independent-particle optics (12 atoms, 432 k-points, 155 bands, k·p interpolation between the k-points): 3.4 min on 4 vCPUs (Intel Xeon)."]}}